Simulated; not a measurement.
{"formula": "Na3Ce2YSe6", "space_group": "C2/m", "property": "orbital make-up of the electronic states", "method": {"name": "r²SCAN+rVV10, with Löwdin's projections of the states", "program": "our DFT code", "known_error": "In our tests on 61 crystals, our DFT code and VASP agreed within 0.05 eV on a centre and 1 point on a share nine times in ten, but another choice of orbitals often changes a share by 10 to 60% of itself, and typically moves a centre by 0.1 eV, or by 0.3 for an early metal's d and 0.7 for a metal's p."}, "notes": ["Our DFT code projects the states on free atoms' orbitals, made orthogonal by Löwdin's method, and our own script averages over energy, so counts and shares are approximate.", "A shell's centre is the mean energy of the middle 80% of its filled states, over all its element's atoms, and its marks are the means around their 10% and 90% points. Its count includes its share of the bonds, so a formally empty shell has one too.", "The shares of the highest filled and the lowest empty state are means over any states that are degenerate with them. Those within 0.3 eV can differ, since a flatter band nearby can outweigh that state.", "The rest of the states lies in shells that aren't named, such as most elements' outer s, or in no orbital, as between the atoms. Most metals' empty p shells aren't projected on, so their neighbours' counts and shares take in part of that weight.", "The d shells of Ce and Y are wide enough to take in part of the neighbours' states, so their weight in the filled states can be too high.", "These states are calculated without spin–orbit coupling, which would split Ce 4f and Se 4p.", "The remaining notes are on the crystal's structure and ground state.", "r²SCAN leaves the 4f electron of trivalent Ce at the Fermi level, which can make an insulator a metal. A partly filled 4f shell has several states in r²SCAN, and a calculation can end in one that is up to 0.1 eV per atom above the lowest.", "r²SCAN+rVV10 can choose the wrong magnetic order, or give one to a crystal that really has none."], "caution": "The crystal's structure or ground state is in some doubt; see the notes after the results.", "structure": {"cell": {"a": 7.341, "b": 12.717, "c": 7.278, "beta": 109.67}, "sites": [["Na", "2a", 0, 0, 0], ["Na", "4g", 0, 0.3324, 0], ["Ce", "4h", 0, 0.1666, 0.5], ["Y", "2d", 0, 0.5, 0.5], ["Se", "4i", 0.255, 0, 0.737], ["Se", "8j", 0.2415, 0.3379, 0.7382]], "relaxed_in": "r²SCAN+rVV10", "starting_structure": "a calculated one from the Alexandria database"}, "values": {"filled_shells": {"Ce 5d": {"electrons_per_atom": 1.8, "centre_eV": null, "lower_mark_eV": null, "upper_mark_eV": -2.4}, "Ce 4f": {"electrons_per_atom": 1.2, "centre_eV": -0.25, "lower_mark_eV": -2.2, "upper_mark_eV": 0.0}, "Y 4d": {"electrons_per_atom": 1.7, "centre_eV": null, "lower_mark_eV": null, "upper_mark_eV": -2.4}, "Se 4p": {"electrons_per_atom": 4.8, "centre_eV": -2.83, "lower_mark_eV": -3.9, "upper_mark_eV": -1.9}}, "shares_within_0.3_eV_of_the_valence_band_top_percent": {"Ce 4f": 99}, "shares_within_0.3_eV_of_the_conduction_band_bottom_percent": {"Ce 4f": 84, "Ce 5d": 6, "Y 4d": 4, "Se 4p": 3, "the rest": 2}, "shares_of_the_highest_filled_state_percent": {"Ce 4f": 100}, "shares_of_the_lowest_empty_state_percent": {"Ce 5d": 54, "Y 4d": 28, "Se 4p": 7, "Ce 4f": 1, "the rest": 10}}, "ground_state": {"method": "r²SCAN+rVV10", "program": "our DFT code", "energy_above_hull_meV_per_atom": 3, "magnetic_order": "antiferromagnetic", "kind_of_order_is_decided_in_this_method": false}, "notes_on_the_results": {"notes": ["Part of Ce 5d lies far down, among the s bands, which pull its lower mark down to −11.7 eV, and can pull its centre too, which comes out at −3.94 eV, so neither is given as a value.", "Part of Y 4d lies far down, among the s bands, which pull its lower mark down to −11.2 eV, and can pull its centre too, which comes out at −3.78 eV, so neither is given as a value.", "Energies are from the valence-band top, and states are counted down to −12 eV, or −17 for Ce 5d, Y 4d and Se 4p. A shell may have gaps between its marks, so its centre is a mean and needn't be a level. Weight in a distant band can pull a mark far out, and the centre too.", "The remaining notes are on the crystal's structure and ground state.", "The magnetic order is undecided, since the lowest states are too close to rank with confidence.", "The gap depends on the order: in r²SCAN+rVV10 and on the same k-points, another state, with a net moment of 2.0 μB per formula unit, has a gap that is 0.12 eV narrower.", "Beside the open 4f shell of trivalent Ce, the gap in r²SCAN+rVV10 usually opens at the 4f levels, and one of this size was typically a third of HSE06's in our tests."]}, "run_times": {"this_property": ["Our DFT code, r²SCAN+rVV10 single point with density of states (12 atoms, 5×5×5 k-mesh, 648-point k-mesh for the density of states, spin-polarised): 4.6 min on 16 vCPUs (Intel Xeon)."]}}